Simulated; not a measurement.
{"formula": "Pd12CuAl3", "space_group": "P4/mmm", "property": "electric field gradients and quadrupole couplings", "method": {"name": "r²SCAN", "program": "our DFT code", "known_error": "In our tests on 74 crystals, 83 quadrupole couplings of various elements lay typically 10% from the measured ones, and within 25% four times in five, though small ones can be far off."}, "notes": ["The gradients are for atoms at rest. Vzz is the tensor's principal value of largest size. A coupling is the size of eQVzz/h, for the isotope's tabulated quadrupole moment Q (Stone, IAEA, INDC(NDS)-0833, 2021). A site's number counts its element's sites in the structure's order."], "caution": "Some of these results are doubtful; see the notes after them.", "structure": {"cell": {"a": 3.882, "c": 15.315}, "sites": [["Pd", "1a", 0, 0, 0], ["Pd", "1b", 0, 0, 0.5], ["Pd", "2g", 0, 0, 0.2488], ["Pd", "4i", 0, 0.5, 0.1246], ["Pd", "4i", 0, 0.5, 0.3741], ["Cu", "1c", 0.5, 0.5, 0], ["Al", "1d", 0.5, 0.5, 0.5], ["Al", "2h", 0.5, 0.5, 0.249]], "relaxed_in": "r²SCAN", "starting_structure": "a calculated one from the Alexandria database"}, "values": {"sites": {"Pd1": {"Vzz_1e21_V_per_m2": 1.13, "asymmetry": 0.0, "isotope": "105Pd", "quadrupole_coupling_size_MHz": 18.1, "highest_NQR_line_MHz": 5.43}, "Pd2": {"Vzz_1e21_V_per_m2": -4.59, "asymmetry": 0.0, "isotope": "105Pd", "quadrupole_coupling_size_MHz": 73.3, "highest_NQR_line_MHz": 22.0}, "Pd3": {"Vzz_1e21_V_per_m2": -3.87, "asymmetry": 0.0, "isotope": "105Pd", "quadrupole_coupling_size_MHz": 61.8, "highest_NQR_line_MHz": 18.5}, "Pd4": {"Vzz_1e21_V_per_m2": -2.35, "asymmetry": 0.44, "isotope": "105Pd", "quadrupole_coupling_size_MHz": 37.5, "highest_NQR_line_MHz": 10.8}, "Pd5": {"Vzz_1e21_V_per_m2": -4.96, "asymmetry": 0.13, "isotope": "105Pd", "quadrupole_coupling_size_MHz": 79.1, "highest_NQR_line_MHz": 23.7}, "Cu": {"Vzz_1e21_V_per_m2": 0.28, "asymmetry": 0.0, "Vzz_axis": "along c", "isotope": "63Cu", "quadrupole_coupling_size_MHz": 1.5, "highest_NQR_line_MHz": 0.752}, "Al1": {"Vzz_1e21_V_per_m2": 0.0}, "Al2": {"Vzz_1e21_V_per_m2": -0.18, "asymmetry": 0.0, "isotope": "27Al", "quadrupole_coupling_size_MHz": 0.621, "highest_NQR_line_MHz": 0.186}}}, "ground_state": {"method": "r²SCAN", "program": "our DFT code", "energy_above_hull_meV_per_atom": 60, "magnetic_order": "none"}, "notes_on_the_results": {"notes": ["By Löwdin's projections, Cu's d orbitals hold 9.75 electrons, and dxy + dx²−y² − (dxz + dyz)/2 − dz² is 0.00, with z along the axis of Vzz. These counts move charge from anions to cations, so they compare only between sites with like neighbours, and to about 0.03 electron. A positive imbalance makes Vzz more positive, but uneven p orbitals, which aren't counted, often outweigh it.", "At Al1, Vzz is under 0.005 in size, and is counted as zero.", "The gradient at Pd1, Pd2, Pd3, Pd4 and Pd5 is what is left of large parts that cancel. In our repeats of gradients over 0.3 × 10²¹ V/m² that passed our other checks, our DFT code's and VASP's sizes differed by over a quarter at 3 of 36 sites of Pd and 12 of 55 of Pt.", "At Pd1, Pd2, Pd3, Pd4, Pd5 and Al2, a coarser mesh of k-points may change the gradient by up to a quarter, or by 0.04 × 10²¹ V/m² where it is small."]}, "run_times": {"this_property": ["Our DFT code, r²SCAN single point with electric field gradients (16 atoms, 768 k-points): 26 s on 16 vCPUs (Intel Xeon).", "Our DFT code, r²SCAN single point with electric field gradients (16 atoms, 392 k-points): 91 s on 4 vCPUs (Intel Xeon).", "Our DFT code, r²SCAN single point (16 atoms, 864 k-points): 55 s on 16 vCPUs (Intel Xeon).", "Together these used 28 vCPU-minutes."]}}